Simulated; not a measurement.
{"series": "the vacancy at site 57 in a stack of orthorhombic Hf₀.₅Zr₀.₅O₂(100) on amorphous SiO₂, and in stacks of the same bonding, by the share of Zr among Hf and Zr", "what_changes": "the share of Zr among Hf and Zr", "about": "These values are gathered from the members' own records, and the series may have further members that aren't given here. A pair of members is compared in the methods that have both. The methods disagree on it if two put it in opposite orders, each by more than any stated margin, and it's otherwise too close to tell if one is within that margin. Signs are counted likewise. A percentage is null where the mean size is within the margin. Agreement between methods doesn't show that they're right.", "quantities": [{"quantity": "the level +2/+1, in eV over the valence edge that each member names", "methods_and_checks": ["Plane-wave PAW DFT, with waves that fade out about a cutoff of 510 eV and end at 561, the one k-point (¼, ¼, ¼) and 0.01 eV of Gaussian smearing. The meta-GGA r²SCAN and the screened hybrid HSE06 each relaxed all the atoms, at a fixed lattice. Each cell is a periodic stack of 200 to 350 atoms or so, and a charge's images are corrected for in a model of layered dielectrics. Each charge has the lowest form that a search found near that site with the charge kept at the defect. Where a level lies outside the stack's gap, one of its charges is only metastable, and may lie several eV over a form that gives its carrier to the bands. A layer's band edges are calculated apart, in the same functional on a k-mesh, and lined up by the potential at its inner atoms. They are the bulk material's, and lack a thin layer's confinement, though a monolayer's are those of the lone sheet. A crystal's have r²SCAN's shift from spin–orbit coupling, which nothing else has, and a glass's lie in the tails of its bands. Against 10 measured levels of dangling bonds at Si and SiC under SiO₂, HSE06 was 0.58 eV off on average (28% of the gap). That failed our check, as it did no better between like cases than predicting no change. On Si its +1/0 levels were on average 0.31 eV too low (28%), and its 0/−1 levels 0.13 eV too high (12%). On SiC those of a C adatom over a second-layer C, which may not be the measured centre, were 2.01 eV too high (62%). Against 46 measured levels of main-group defects in bulk crystals, placed in the middle of such stacks' channels, HSE06 gave a value for 43, and was 0.13 eV off on average (7% of the gap). That missed our marks, but beat predicting no change between like cases. Against 24 measured levels of transition metals placed likewise, HSE06 was 0.18 eV off on average (13% of the gap). That passed our check. Against 9 measured levels in insulators, which are less surely assigned, HSE06 gave a value for 7, and was 0.54 eV off on average (8% of the insulator's calculated gap), mostly too low. That missed our marks, but beat predicting no change between like cases. Against 36 measured valence offsets at insulators, HSE06 was 0.73 eV off on average (36% of their size), mostly too low. That missed our marks, but beat predicting no change between like cases. HSE06's isotropic hyperfine couplings were a median of 22% from 9 measured ones. That missed our marks, but beat predicting no change between like cases."], "members": [{"member": "0%: a vacancy of O, 5.8 Å into the orthorhombic HfO₂ from interface 1, orthorhombic HfO₂(100) under amorphous SiO₂ (at O57, which was bonded to three Hf), from the valence edge of orthorhombic HfO₂", "HSE06": 3.67, "HISS": 4.28, "TASK": 3.25, "r²SCAN": 2.87}, {"member": "50%: a vacancy of O, 5.9 Å into the orthorhombic Hf₀.₅Zr₀.₅O₂ from interface 1, orthorhombic Hf₀.₅Zr₀.₅O₂(100) under amorphous SiO₂ (at O57, which was bonded to two Zr and one Hf), from the valence edge of orthorhombic Hf₀.₅Zr₀.₅O₂", "HSE06": 3.64, "HISS": 4.25, "TASK": 3.18, "r²SCAN": 2.82}], "agreement": {"margin": 0.05, "HISS against HSE06": {"on_each_member's_sign": {"agree": 2, "disagree": 0}, "on_each_pair's_order": {"agree": 0, "disagree": 0, "too_close_to_tell": 1}, "mean_difference": 0.61, "mean_absolute_difference_as_percent_of_the_mean_size": 16.7, "mean_absolute_difference_in_changes_between_members_as_percent_of_their_mean_size": null}, "TASK against HSE06": {"on_each_member's_sign": {"agree": 2, "disagree": 0}, "on_each_pair's_order": {"agree": 0, "disagree": 0, "too_close_to_tell": 1}, "mean_difference": -0.44, "mean_absolute_difference_as_percent_of_the_mean_size": 12.0, "mean_absolute_difference_in_changes_between_members_as_percent_of_their_mean_size": null}, "r²SCAN against HSE06": {"on_each_member's_sign": {"agree": 2, "disagree": 0}, "on_each_pair's_order": {"agree": 0, "disagree": 0, "too_close_to_tell": 1}, "mean_difference": -0.81, "mean_absolute_difference_as_percent_of_the_mean_size": 22.2, "mean_absolute_difference_in_changes_between_members_as_percent_of_their_mean_size": null}}}, {"quantity": "the level +1/0, in eV over the valence edge that each member names", "methods_and_checks": ["Plane-wave PAW DFT, with waves that fade out about a cutoff of 510 eV and end at 561, the one k-point (¼, ¼, ¼) and 0.01 eV of Gaussian smearing. The meta-GGA r²SCAN and the screened hybrid HSE06 each relaxed all the atoms, at a fixed lattice. Each cell is a periodic stack of 200 to 350 atoms or so, and a charge's images are corrected for in a model of layered dielectrics. Each charge has the lowest form that a search found near that site with the charge kept at the defect. Where a level lies outside the stack's gap, one of its charges is only metastable, and may lie several eV over a form that gives its carrier to the bands. A layer's band edges are calculated apart, in the same functional on a k-mesh, and lined up by the potential at its inner atoms. They are the bulk material's, and lack a thin layer's confinement, though a monolayer's are those of the lone sheet. A crystal's have r²SCAN's shift from spin–orbit coupling, which nothing else has, and a glass's lie in the tails of its bands. Against 10 measured levels of dangling bonds at Si and SiC under SiO₂, HSE06 was 0.58 eV off on average (28% of the gap). That failed our check, as it did no better between like cases than predicting no change. On Si its +1/0 levels were on average 0.31 eV too low (28%), and its 0/−1 levels 0.13 eV too high (12%). On SiC those of a C adatom over a second-layer C, which may not be the measured centre, were 2.01 eV too high (62%). Against 46 measured levels of main-group defects in bulk crystals, placed in the middle of such stacks' channels, HSE06 gave a value for 43, and was 0.13 eV off on average (7% of the gap). That missed our marks, but beat predicting no change between like cases. Against 24 measured levels of transition metals placed likewise, HSE06 was 0.18 eV off on average (13% of the gap). That passed our check. Against 9 measured levels in insulators, which are less surely assigned, HSE06 gave a value for 7, and was 0.54 eV off on average (8% of the insulator's calculated gap), mostly too low. That missed our marks, but beat predicting no change between like cases. Against 36 measured valence offsets at insulators, HSE06 was 0.73 eV off on average (36% of their size), mostly too low. That missed our marks, but beat predicting no change between like cases. HSE06's isotropic hyperfine couplings were a median of 22% from 9 measured ones. That missed our marks, but beat predicting no change between like cases."], "members": [{"member": "0%: a vacancy of O, 5.8 Å into the orthorhombic HfO₂ from interface 1, orthorhombic HfO₂(100) under amorphous SiO₂ (at O57, which was bonded to three Hf), from the valence edge of orthorhombic HfO₂", "HSE06": 4.1, "HISS": 4.77, "TASK": 3.75, "r²SCAN": 3.36}, {"member": "50%: a vacancy of O, 5.9 Å into the orthorhombic Hf₀.₅Zr₀.₅O₂ from interface 1, orthorhombic Hf₀.₅Zr₀.₅O₂(100) under amorphous SiO₂ (at O57, which was bonded to two Zr and one Hf), from the valence edge of orthorhombic Hf₀.₅Zr₀.₅O₂", "HSE06": 4.08, "HISS": 4.74, "TASK": 3.7, "r²SCAN": 3.33}], "agreement": {"margin": 0.05, "HISS against HSE06": {"on_each_member's_sign": {"agree": 2, "disagree": 0}, "on_each_pair's_order": {"agree": 0, "disagree": 0, "too_close_to_tell": 1}, "mean_difference": 0.665, "mean_absolute_difference_as_percent_of_the_mean_size": 16.3, "mean_absolute_difference_in_changes_between_members_as_percent_of_their_mean_size": null}, "TASK against HSE06": {"on_each_member's_sign": {"agree": 2, "disagree": 0}, "on_each_pair's_order": {"agree": 0, "disagree": 0, "too_close_to_tell": 1}, "mean_difference": -0.365, "mean_absolute_difference_as_percent_of_the_mean_size": 8.9, "mean_absolute_difference_in_changes_between_members_as_percent_of_their_mean_size": null}, "r²SCAN against HSE06": {"on_each_member's_sign": {"agree": 2, "disagree": 0}, "on_each_pair's_order": {"agree": 0, "disagree": 0, "too_close_to_tell": 1}, "mean_difference": -0.745, "mean_absolute_difference_as_percent_of_the_mean_size": 18.2, "mean_absolute_difference_in_changes_between_members_as_percent_of_their_mean_size": null}}}, {"quantity": "the level 0/−1, in eV over the valence edge that each member names", "methods_and_checks": ["Plane-wave PAW DFT, with waves that fade out about a cutoff of 510 eV and end at 561, the one k-point (¼, ¼, ¼) and 0.01 eV of Gaussian smearing. The meta-GGA r²SCAN and the screened hybrid HSE06 each relaxed all the atoms, at a fixed lattice. Each cell is a periodic stack of 200 to 350 atoms or so, and a charge's images are corrected for in a model of layered dielectrics. Each charge has the lowest form that a search found near that site with the charge kept at the defect. Where a level lies outside the stack's gap, one of its charges is only metastable, and may lie several eV over a form that gives its carrier to the bands. A layer's band edges are calculated apart, in the same functional on a k-mesh, and lined up by the potential at its inner atoms. They are the bulk material's, and lack a thin layer's confinement, though a monolayer's are those of the lone sheet. A crystal's have r²SCAN's shift from spin–orbit coupling, which nothing else has, and a glass's lie in the tails of its bands. Against 10 measured levels of dangling bonds at Si and SiC under SiO₂, HSE06 was 0.58 eV off on average (28% of the gap). That failed our check, as it did no better between like cases than predicting no change. On Si its +1/0 levels were on average 0.31 eV too low (28%), and its 0/−1 levels 0.13 eV too high (12%). On SiC those of a C adatom over a second-layer C, which may not be the measured centre, were 2.01 eV too high (62%). Against 46 measured levels of main-group defects in bulk crystals, placed in the middle of such stacks' channels, HSE06 gave a value for 43, and was 0.13 eV off on average (7% of the gap). That missed our marks, but beat predicting no change between like cases. Against 24 measured levels of transition metals placed likewise, HSE06 was 0.18 eV off on average (13% of the gap). That passed our check. Against 9 measured levels in insulators, which are less surely assigned, HSE06 gave a value for 7, and was 0.54 eV off on average (8% of the insulator's calculated gap), mostly too low. That missed our marks, but beat predicting no change between like cases. Against 36 measured valence offsets at insulators, HSE06 was 0.73 eV off on average (36% of their size), mostly too low. That missed our marks, but beat predicting no change between like cases. HSE06's isotropic hyperfine couplings were a median of 22% from 9 measured ones. That missed our marks, but beat predicting no change between like cases."], "members": [{"member": "0%: a vacancy of O, 5.8 Å into the orthorhombic HfO₂ from interface 1, orthorhombic HfO₂(100) under amorphous SiO₂ (at O57, which was bonded to three Hf), from the valence edge of orthorhombic HfO₂", "HSE06": 5.32, "HISS": 6.09, "TASK": 4.92, "r²SCAN": 4.45}, {"member": "50%: a vacancy of O, 5.9 Å into the orthorhombic Hf₀.₅Zr₀.₅O₂ from interface 1, orthorhombic Hf₀.₅Zr₀.₅O₂(100) under amorphous SiO₂ (at O57, which was bonded to two Zr and one Hf), from the valence edge of orthorhombic Hf₀.₅Zr₀.₅O₂", "HSE06": 5.06, "HISS": 5.8, "TASK": 4.63, "r²SCAN": 4.21}], "agreement": {"margin": 0.05, "HISS against HSE06": {"on_each_member's_sign": {"agree": 2, "disagree": 0}, "on_each_pair's_order": {"agree": 1, "disagree": 0}, "mean_difference": 0.755, "mean_absolute_difference_as_percent_of_the_mean_size": 14.5, "mean_absolute_difference_in_changes_between_members_as_percent_of_their_mean_size": 11.5}, "TASK against HSE06": {"on_each_member's_sign": {"agree": 2, "disagree": 0}, "on_each_pair's_order": {"agree": 1, "disagree": 0}, "mean_difference": -0.415, "mean_absolute_difference_as_percent_of_the_mean_size": 8.0, "mean_absolute_difference_in_changes_between_members_as_percent_of_their_mean_size": 11.5}, "r²SCAN against HSE06": {"on_each_member's_sign": {"agree": 2, "disagree": 0}, "on_each_pair's_order": {"agree": 1, "disagree": 0}, "mean_difference": -0.86, "mean_absolute_difference_as_percent_of_the_mean_size": 16.6, "mean_absolute_difference_in_changes_between_members_as_percent_of_their_mean_size": 7.7}}}, {"quantity": "the level −1/−2, in eV over the valence edge that each member names", "methods_and_checks": ["Plane-wave PAW DFT, with waves that fade out about a cutoff of 510 eV and end at 561, the one k-point (¼, ¼, ¼) and 0.01 eV of Gaussian smearing. The meta-GGA r²SCAN and the screened hybrid HSE06 each relaxed all the atoms, at a fixed lattice. Each cell is a periodic stack of 200 to 350 atoms or so, and a charge's images are corrected for in a model of layered dielectrics. Each charge has the lowest form that a search found near that site with the charge kept at the defect. Where a level lies outside the stack's gap, one of its charges is only metastable, and may lie several eV over a form that gives its carrier to the bands. A layer's band edges are calculated apart, in the same functional on a k-mesh, and lined up by the potential at its inner atoms. They are the bulk material's, and lack a thin layer's confinement, though a monolayer's are those of the lone sheet. A crystal's have r²SCAN's shift from spin–orbit coupling, which nothing else has, and a glass's lie in the tails of its bands. Against 10 measured levels of dangling bonds at Si and SiC under SiO₂, HSE06 was 0.58 eV off on average (28% of the gap). That failed our check, as it did no better between like cases than predicting no change. On Si its +1/0 levels were on average 0.31 eV too low (28%), and its 0/−1 levels 0.13 eV too high (12%). On SiC those of a C adatom over a second-layer C, which may not be the measured centre, were 2.01 eV too high (62%). Against 46 measured levels of main-group defects in bulk crystals, placed in the middle of such stacks' channels, HSE06 gave a value for 43, and was 0.13 eV off on average (7% of the gap). That missed our marks, but beat predicting no change between like cases. Against 24 measured levels of transition metals placed likewise, HSE06 was 0.18 eV off on average (13% of the gap). That passed our check. Against 9 measured levels in insulators, which are less surely assigned, HSE06 gave a value for 7, and was 0.54 eV off on average (8% of the insulator's calculated gap), mostly too low. That missed our marks, but beat predicting no change between like cases. Against 36 measured valence offsets at insulators, HSE06 was 0.73 eV off on average (36% of their size), mostly too low. That missed our marks, but beat predicting no change between like cases. HSE06's isotropic hyperfine couplings were a median of 22% from 9 measured ones. That missed our marks, but beat predicting no change between like cases."], "members": [{"member": "0%: a vacancy of O, 5.8 Å into the orthorhombic HfO₂ from interface 1, orthorhombic HfO₂(100) under amorphous SiO₂ (at O57, which was bonded to three Hf), from the valence edge of orthorhombic HfO₂", "HSE06": 5.33, "HISS": 6.12, "TASK": 4.89, "r²SCAN": 4.52}, {"member": "50%: a vacancy of O, 5.9 Å into the orthorhombic Hf₀.₅Zr₀.₅O₂ from interface 1, orthorhombic Hf₀.₅Zr₀.₅O₂(100) under amorphous SiO₂ (at O57, which was bonded to two Zr and one Hf), from the valence edge of orthorhombic Hf₀.₅Zr₀.₅O₂", "HSE06": 5.14, "HISS": 5.95, "TASK": 4.66, "r²SCAN": 4.33}], "agreement": {"margin": 0.05, "HISS against HSE06": {"on_each_member's_sign": {"agree": 2, "disagree": 0}, "on_each_pair's_order": {"agree": 1, "disagree": 0}, "mean_difference": 0.8, "mean_absolute_difference_as_percent_of_the_mean_size": 15.3, "mean_absolute_difference_in_changes_between_members_as_percent_of_their_mean_size": 10.5}, "TASK against HSE06": {"on_each_member's_sign": {"agree": 2, "disagree": 0}, "on_each_pair's_order": {"agree": 1, "disagree": 0}, "mean_difference": -0.46, "mean_absolute_difference_as_percent_of_the_mean_size": 8.8, "mean_absolute_difference_in_changes_between_members_as_percent_of_their_mean_size": 21.1}, "r²SCAN against HSE06": {"on_each_member's_sign": {"agree": 2, "disagree": 0}, "on_each_pair's_order": {"agree": 1, "disagree": 0}, "mean_difference": -0.81, "mean_absolute_difference_as_percent_of_the_mean_size": 15.5, "mean_absolute_difference_in_changes_between_members_as_percent_of_their_mean_size": 0.0}}}, {"quantity": "the formation energy of charge +2, in eV, with atoms exchanged with their elements and the Fermi level at the valence edge that each member names", "methods_and_checks": ["Plane-wave PAW DFT, with waves that fade out about a cutoff of 510 eV and end at 561, the one k-point (¼, ¼, ¼) and 0.01 eV of Gaussian smearing. The meta-GGA r²SCAN and the screened hybrid HSE06 each relaxed all the atoms, at a fixed lattice. Each cell is a periodic stack of 200 to 350 atoms or so, and a charge's images are corrected for in a model of layered dielectrics. Each charge has the lowest form that a search found near that site with the charge kept at the defect. Where a level lies outside the stack's gap, one of its charges is only metastable, and may lie several eV over a form that gives its carrier to the bands. A layer's band edges are calculated apart, in the same functional on a k-mesh, and lined up by the potential at its inner atoms. They are the bulk material's, and lack a thin layer's confinement, though a monolayer's are those of the lone sheet. A crystal's have r²SCAN's shift from spin–orbit coupling, which nothing else has, and a glass's lie in the tails of its bands. Against 10 measured levels of dangling bonds at Si and SiC under SiO₂, HSE06 was 0.58 eV off on average (28% of the gap). That failed our check, as it did no better between like cases than predicting no change. On Si its +1/0 levels were on average 0.31 eV too low (28%), and its 0/−1 levels 0.13 eV too high (12%). On SiC those of a C adatom over a second-layer C, which may not be the measured centre, were 2.01 eV too high (62%). Against 46 measured levels of main-group defects in bulk crystals, placed in the middle of such stacks' channels, HSE06 gave a value for 43, and was 0.13 eV off on average (7% of the gap). That missed our marks, but beat predicting no change between like cases. Against 24 measured levels of transition metals placed likewise, HSE06 was 0.18 eV off on average (13% of the gap). That passed our check. Against 9 measured levels in insulators, which are less surely assigned, HSE06 gave a value for 7, and was 0.54 eV off on average (8% of the insulator's calculated gap), mostly too low. That missed our marks, but beat predicting no change between like cases. Against 36 measured valence offsets at insulators, HSE06 was 0.73 eV off on average (36% of their size), mostly too low. That missed our marks, but beat predicting no change between like cases. HSE06's isotropic hyperfine couplings were a median of 22% from 9 measured ones. That missed our marks, but beat predicting no change between like cases."], "members": [{"member": "0%: a vacancy of O, 5.8 Å into the orthorhombic HfO₂ from interface 1, orthorhombic HfO₂(100) under amorphous SiO₂ (at O57, which was bonded to three Hf), from the valence edge of orthorhombic HfO₂", "HSE06": -1.19, "HISS": -2.06, "r²SCAN": 0.65}, {"member": "50%: a vacancy of O, 5.9 Å into the orthorhombic Hf₀.₅Zr₀.₅O₂ from interface 1, orthorhombic Hf₀.₅Zr₀.₅O₂(100) under amorphous SiO₂ (at O57, which was bonded to two Zr and one Hf), from the valence edge of orthorhombic Hf₀.₅Zr₀.₅O₂", "HSE06": -1.25, "HISS": -2.1, "r²SCAN": 0.56}], "agreement": {"margin": 0.05, "all methods": {"on_each_member's_sign": {"agree": 0, "disagree": 2}, "on_each_pair's_order": {"agree": 0, "disagree": 0, "too_close_to_tell": 1}}, "HISS against HSE06": {"on_each_member's_sign": {"agree": 2, "disagree": 0}, "on_each_pair's_order": {"agree": 0, "disagree": 0, "too_close_to_tell": 1}, "mean_difference": -0.86, "mean_absolute_difference_as_percent_of_the_mean_size": 70.5, "mean_absolute_difference_in_changes_between_members_as_percent_of_their_mean_size": 33.3}, "r²SCAN against HSE06": {"on_each_member's_sign": {"agree": 0, "disagree": 2}, "on_each_pair's_order": {"agree": 1, "disagree": 0}, "mean_difference": 1.82, "mean_absolute_difference_as_percent_of_the_mean_size": 149.6, "mean_absolute_difference_in_changes_between_members_as_percent_of_their_mean_size": 50.0}}}, {"quantity": "the formation energy of charge +1, in eV, with atoms exchanged with their elements and the Fermi level at the valence edge that each member names", "methods_and_checks": ["Plane-wave PAW DFT, with waves that fade out about a cutoff of 510 eV and end at 561, the one k-point (¼, ¼, ¼) and 0.01 eV of Gaussian smearing. The meta-GGA r²SCAN and the screened hybrid HSE06 each relaxed all the atoms, at a fixed lattice. Each cell is a periodic stack of 200 to 350 atoms or so, and a charge's images are corrected for in a model of layered dielectrics. Each charge has the lowest form that a search found near that site with the charge kept at the defect. Where a level lies outside the stack's gap, one of its charges is only metastable, and may lie several eV over a form that gives its carrier to the bands. A layer's band edges are calculated apart, in the same functional on a k-mesh, and lined up by the potential at its inner atoms. They are the bulk material's, and lack a thin layer's confinement, though a monolayer's are those of the lone sheet. A crystal's have r²SCAN's shift from spin–orbit coupling, which nothing else has, and a glass's lie in the tails of its bands. Against 10 measured levels of dangling bonds at Si and SiC under SiO₂, HSE06 was 0.58 eV off on average (28% of the gap). That failed our check, as it did no better between like cases than predicting no change. On Si its +1/0 levels were on average 0.31 eV too low (28%), and its 0/−1 levels 0.13 eV too high (12%). On SiC those of a C adatom over a second-layer C, which may not be the measured centre, were 2.01 eV too high (62%). Against 46 measured levels of main-group defects in bulk crystals, placed in the middle of such stacks' channels, HSE06 gave a value for 43, and was 0.13 eV off on average (7% of the gap). That missed our marks, but beat predicting no change between like cases. Against 24 measured levels of transition metals placed likewise, HSE06 was 0.18 eV off on average (13% of the gap). That passed our check. Against 9 measured levels in insulators, which are less surely assigned, HSE06 gave a value for 7, and was 0.54 eV off on average (8% of the insulator's calculated gap), mostly too low. That missed our marks, but beat predicting no change between like cases. Against 36 measured valence offsets at insulators, HSE06 was 0.73 eV off on average (36% of their size), mostly too low. That missed our marks, but beat predicting no change between like cases. HSE06's isotropic hyperfine couplings were a median of 22% from 9 measured ones. That missed our marks, but beat predicting no change between like cases."], "members": [{"member": "0%: a vacancy of O, 5.8 Å into the orthorhombic HfO₂ from interface 1, orthorhombic HfO₂(100) under amorphous SiO₂ (at O57, which was bonded to three Hf), from the valence edge of orthorhombic HfO₂", "HSE06": 2.48, "HISS": 2.23, "r²SCAN": 3.52}, {"member": "50%: a vacancy of O, 5.9 Å into the orthorhombic Hf₀.₅Zr₀.₅O₂ from interface 1, orthorhombic Hf₀.₅Zr₀.₅O₂(100) under amorphous SiO₂ (at O57, which was bonded to two Zr and one Hf), from the valence edge of orthorhombic Hf₀.₅Zr₀.₅O₂", "HSE06": 2.39, "HISS": 2.15, "r²SCAN": 3.38}], "agreement": {"margin": 0.05, "all methods": {"on_each_member's_sign": {"agree": 2, "disagree": 0}, "on_each_pair's_order": {"agree": 1, "disagree": 0}}, "HISS against HSE06": {"on_each_member's_sign": {"agree": 2, "disagree": 0}, "on_each_pair's_order": {"agree": 1, "disagree": 0}, "mean_difference": -0.245, "mean_absolute_difference_as_percent_of_the_mean_size": 10.1, "mean_absolute_difference_in_changes_between_members_as_percent_of_their_mean_size": 11.1}, "r²SCAN against HSE06": {"on_each_member's_sign": {"agree": 2, "disagree": 0}, "on_each_pair's_order": {"agree": 1, "disagree": 0}, "mean_difference": 1.01, "mean_absolute_difference_as_percent_of_the_mean_size": 41.7, "mean_absolute_difference_in_changes_between_members_as_percent_of_their_mean_size": 55.6}}}, {"quantity": "the formation energy of charge 0, in eV, with atoms exchanged with their elements", "methods_and_checks": ["Plane-wave PAW DFT, with waves that fade out about a cutoff of 510 eV and end at 561, the one k-point (¼, ¼, ¼) and 0.01 eV of Gaussian smearing. The meta-GGA r²SCAN and the screened hybrid HSE06 each relaxed all the atoms, at a fixed lattice. Each cell is a periodic stack of 200 to 350 atoms or so, and a charge's images are corrected for in a model of layered dielectrics. Each charge has the lowest form that a search found near that site with the charge kept at the defect. Where a level lies outside the stack's gap, one of its charges is only metastable, and may lie several eV over a form that gives its carrier to the bands. A layer's band edges are calculated apart, in the same functional on a k-mesh, and lined up by the potential at its inner atoms. They are the bulk material's, and lack a thin layer's confinement, though a monolayer's are those of the lone sheet. A crystal's have r²SCAN's shift from spin–orbit coupling, which nothing else has, and a glass's lie in the tails of its bands. Against 10 measured levels of dangling bonds at Si and SiC under SiO₂, HSE06 was 0.58 eV off on average (28% of the gap). That failed our check, as it did no better between like cases than predicting no change. On Si its +1/0 levels were on average 0.31 eV too low (28%), and its 0/−1 levels 0.13 eV too high (12%). On SiC those of a C adatom over a second-layer C, which may not be the measured centre, were 2.01 eV too high (62%). Against 46 measured levels of main-group defects in bulk crystals, placed in the middle of such stacks' channels, HSE06 gave a value for 43, and was 0.13 eV off on average (7% of the gap). That missed our marks, but beat predicting no change between like cases. Against 24 measured levels of transition metals placed likewise, HSE06 was 0.18 eV off on average (13% of the gap). That passed our check. Against 9 measured levels in insulators, which are less surely assigned, HSE06 gave a value for 7, and was 0.54 eV off on average (8% of the insulator's calculated gap), mostly too low. That missed our marks, but beat predicting no change between like cases. Against 36 measured valence offsets at insulators, HSE06 was 0.73 eV off on average (36% of their size), mostly too low. That missed our marks, but beat predicting no change between like cases. HSE06's isotropic hyperfine couplings were a median of 22% from 9 measured ones. That missed our marks, but beat predicting no change between like cases."], "members": [{"member": "0%: a vacancy of O, 5.8 Å into the orthorhombic HfO₂ from interface 1, orthorhombic HfO₂(100) under amorphous SiO₂ (at O57, which was bonded to three Hf), from the valence edge of orthorhombic HfO₂", "HSE06": 6.58, "HISS": 6.99, "r²SCAN": 6.88}, {"member": "50%: a vacancy of O, 5.9 Å into the orthorhombic Hf₀.₅Zr₀.₅O₂ from interface 1, orthorhombic Hf₀.₅Zr₀.₅O₂(100) under amorphous SiO₂ (at O57, which was bonded to two Zr and one Hf), from the valence edge of orthorhombic Hf₀.₅Zr₀.₅O₂", "HSE06": 6.47, "HISS": 6.88, "r²SCAN": 6.71}], "agreement": {"margin": 0.05, "all methods": {"on_each_member's_sign": {"agree": 2, "disagree": 0}, "on_each_pair's_order": {"agree": 1, "disagree": 0}}, "HISS against HSE06": {"on_each_member's_sign": {"agree": 2, "disagree": 0}, "on_each_pair's_order": {"agree": 1, "disagree": 0}, "mean_difference": 0.41, "mean_absolute_difference_as_percent_of_the_mean_size": 6.3, "mean_absolute_difference_in_changes_between_members_as_percent_of_their_mean_size": 0.0}, "r²SCAN against HSE06": {"on_each_member's_sign": {"agree": 2, "disagree": 0}, "on_each_pair's_order": {"agree": 1, "disagree": 0}, "mean_difference": 0.27, "mean_absolute_difference_as_percent_of_the_mean_size": 4.1, "mean_absolute_difference_in_changes_between_members_as_percent_of_their_mean_size": 54.5}}}, {"quantity": "the formation energy of charge −1, in eV, with atoms exchanged with their elements and the Fermi level at the valence edge that each member names", "methods_and_checks": ["Plane-wave PAW DFT, with waves that fade out about a cutoff of 510 eV and end at 561, the one k-point (¼, ¼, ¼) and 0.01 eV of Gaussian smearing. The meta-GGA r²SCAN and the screened hybrid HSE06 each relaxed all the atoms, at a fixed lattice. Each cell is a periodic stack of 200 to 350 atoms or so, and a charge's images are corrected for in a model of layered dielectrics. Each charge has the lowest form that a search found near that site with the charge kept at the defect. Where a level lies outside the stack's gap, one of its charges is only metastable, and may lie several eV over a form that gives its carrier to the bands. A layer's band edges are calculated apart, in the same functional on a k-mesh, and lined up by the potential at its inner atoms. They are the bulk material's, and lack a thin layer's confinement, though a monolayer's are those of the lone sheet. A crystal's have r²SCAN's shift from spin–orbit coupling, which nothing else has, and a glass's lie in the tails of its bands. Against 10 measured levels of dangling bonds at Si and SiC under SiO₂, HSE06 was 0.58 eV off on average (28% of the gap). That failed our check, as it did no better between like cases than predicting no change. On Si its +1/0 levels were on average 0.31 eV too low (28%), and its 0/−1 levels 0.13 eV too high (12%). On SiC those of a C adatom over a second-layer C, which may not be the measured centre, were 2.01 eV too high (62%). Against 46 measured levels of main-group defects in bulk crystals, placed in the middle of such stacks' channels, HSE06 gave a value for 43, and was 0.13 eV off on average (7% of the gap). That missed our marks, but beat predicting no change between like cases. Against 24 measured levels of transition metals placed likewise, HSE06 was 0.18 eV off on average (13% of the gap). That passed our check. Against 9 measured levels in insulators, which are less surely assigned, HSE06 gave a value for 7, and was 0.54 eV off on average (8% of the insulator's calculated gap), mostly too low. That missed our marks, but beat predicting no change between like cases. Against 36 measured valence offsets at insulators, HSE06 was 0.73 eV off on average (36% of their size), mostly too low. That missed our marks, but beat predicting no change between like cases. HSE06's isotropic hyperfine couplings were a median of 22% from 9 measured ones. That missed our marks, but beat predicting no change between like cases."], "members": [{"member": "0%: a vacancy of O, 5.8 Å into the orthorhombic HfO₂ from interface 1, orthorhombic HfO₂(100) under amorphous SiO₂ (at O57, which was bonded to three Hf), from the valence edge of orthorhombic HfO₂", "HSE06": 11.9, "HISS": 13.08, "r²SCAN": 11.33}, {"member": "50%: a vacancy of O, 5.9 Å into the orthorhombic Hf₀.₅Zr₀.₅O₂ from interface 1, orthorhombic Hf₀.₅Zr₀.₅O₂(100) under amorphous SiO₂ (at O57, which was bonded to two Zr and one Hf), from the valence edge of orthorhombic Hf₀.₅Zr₀.₅O₂", "HSE06": 11.53, "HISS": 12.68, "r²SCAN": 10.92}], "agreement": {"margin": 0.05, "all methods": {"on_each_member's_sign": {"agree": 2, "disagree": 0}, "on_each_pair's_order": {"agree": 1, "disagree": 0}}, "HISS against HSE06": {"on_each_member's_sign": {"agree": 2, "disagree": 0}, "on_each_pair's_order": {"agree": 1, "disagree": 0}, "mean_difference": 1.17, "mean_absolute_difference_as_percent_of_the_mean_size": 9.9, "mean_absolute_difference_in_changes_between_members_as_percent_of_their_mean_size": 8.1}, "r²SCAN against HSE06": {"on_each_member's_sign": {"agree": 2, "disagree": 0}, "on_each_pair's_order": {"agree": 1, "disagree": 0}, "mean_difference": -0.59, "mean_absolute_difference_as_percent_of_the_mean_size": 5.0, "mean_absolute_difference_in_changes_between_members_as_percent_of_their_mean_size": 10.8}}}, {"quantity": "the formation energy of charge −2, in eV, with atoms exchanged with their elements and the Fermi level at the valence edge that each member names", "methods_and_checks": ["Plane-wave PAW DFT, with waves that fade out about a cutoff of 510 eV and end at 561, the one k-point (¼, ¼, ¼) and 0.01 eV of Gaussian smearing. The meta-GGA r²SCAN and the screened hybrid HSE06 each relaxed all the atoms, at a fixed lattice. Each cell is a periodic stack of 200 to 350 atoms or so, and a charge's images are corrected for in a model of layered dielectrics. Each charge has the lowest form that a search found near that site with the charge kept at the defect. Where a level lies outside the stack's gap, one of its charges is only metastable, and may lie several eV over a form that gives its carrier to the bands. A layer's band edges are calculated apart, in the same functional on a k-mesh, and lined up by the potential at its inner atoms. They are the bulk material's, and lack a thin layer's confinement, though a monolayer's are those of the lone sheet. A crystal's have r²SCAN's shift from spin–orbit coupling, which nothing else has, and a glass's lie in the tails of its bands. Against 10 measured levels of dangling bonds at Si and SiC under SiO₂, HSE06 was 0.58 eV off on average (28% of the gap). That failed our check, as it did no better between like cases than predicting no change. On Si its +1/0 levels were on average 0.31 eV too low (28%), and its 0/−1 levels 0.13 eV too high (12%). On SiC those of a C adatom over a second-layer C, which may not be the measured centre, were 2.01 eV too high (62%). Against 46 measured levels of main-group defects in bulk crystals, placed in the middle of such stacks' channels, HSE06 gave a value for 43, and was 0.13 eV off on average (7% of the gap). That missed our marks, but beat predicting no change between like cases. Against 24 measured levels of transition metals placed likewise, HSE06 was 0.18 eV off on average (13% of the gap). That passed our check. Against 9 measured levels in insulators, which are less surely assigned, HSE06 gave a value for 7, and was 0.54 eV off on average (8% of the insulator's calculated gap), mostly too low. That missed our marks, but beat predicting no change between like cases. Against 36 measured valence offsets at insulators, HSE06 was 0.73 eV off on average (36% of their size), mostly too low. That missed our marks, but beat predicting no change between like cases. HSE06's isotropic hyperfine couplings were a median of 22% from 9 measured ones. That missed our marks, but beat predicting no change between like cases."], "members": [{"member": "0%: a vacancy of O, 5.8 Å into the orthorhombic HfO₂ from interface 1, orthorhombic HfO₂(100) under amorphous SiO₂ (at O57, which was bonded to three Hf), from the valence edge of orthorhombic HfO₂", "HSE06": 17.23, "HISS": 19.2, "r²SCAN": 15.85}, {"member": "50%: a vacancy of O, 5.9 Å into the orthorhombic Hf₀.₅Zr₀.₅O₂ from interface 1, orthorhombic Hf₀.₅Zr₀.₅O₂(100) under amorphous SiO₂ (at O57, which was bonded to two Zr and one Hf), from the valence edge of orthorhombic Hf₀.₅Zr₀.₅O₂", "HSE06": 16.66, "HISS": 18.63, "r²SCAN": 15.26}], "agreement": {"margin": 0.05, "all methods": {"on_each_member's_sign": {"agree": 2, "disagree": 0}, "on_each_pair's_order": {"agree": 1, "disagree": 0}}, "HISS against HSE06": {"on_each_member's_sign": {"agree": 2, "disagree": 0}, "on_each_pair's_order": {"agree": 1, "disagree": 0}, "mean_difference": 1.97, "mean_absolute_difference_as_percent_of_the_mean_size": 11.6, "mean_absolute_difference_in_changes_between_members_as_percent_of_their_mean_size": 0.0}, "r²SCAN against HSE06": {"on_each_member's_sign": {"agree": 2, "disagree": 0}, "on_each_pair's_order": {"agree": 1, "disagree": 0}, "mean_difference": -1.39, "mean_absolute_difference_as_percent_of_the_mean_size": 8.2, "mean_absolute_difference_in_changes_between_members_as_percent_of_their_mean_size": 3.5}}}]}